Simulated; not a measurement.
{"formula": "RbLiPbF6", "space_group": "P-31c", "property": "band gap", "method": {"name": "HSE06, without phonons or spin–orbit coupling, but for the values that name the coupling", "program": "dft"}, "notes": ["HSE06's band edges were sought on its k-mesh, at points where the ground state's bands lie at or near their edges, and where its own levels pointed to a narrower gap. So a place that symmetry doesn't fix is usually taken from those bands, and is only rough.", "The change that spin–orbit coupling makes to the gap is from HSE06 made self-consistent with it.", "Coordinates of k are in the reciprocal axes of the conventional cell."], "structure": {"cell": {"a": 5.459, "c": 12.276}, "sites": [["Rb", "2b", 0, 0, 0], ["Li", "2c", "1/3", "2/3", 0.25], ["Pb", "2d", "2/3", "1/3", 0.25], ["F", "12i", 0.0042, 0.3803, 0.1562]], "relaxed_in": "r²SCAN", "starting_structure": "a calculated one from the Alexandria database"}, "values": {"band_gap_eV": 5.7, "gap_type": "indirect, but nearly direct", "valence_top_at": "near k = (0.33, 0.33, 0.34)", "conduction_bottom_at": "Γ", "least_direct_gap_eV": 5.71, "least_direct_gap_at": "Γ", "band_gap_with_spin_orbit_eV": 5.71, "least_direct_gap_with_spin_orbit_eV": 5.72}, "ground_state": {"method": "r²SCAN", "program": "dft", "energy_above_hull_meV_per_atom": 26, "band_gap_eV": 4.44, "band_gap_with_spin_orbit_eV": 4.45, "magnetic_order": "none"}, "notes_on_the_results": {"on_the_method": {"known_error": "In our tests on ten ionic halides to which it gave 4 to 6 eV, HSE06 was 1.1 to 2.6 eV narrower than the measured band gap."}}, "run_times": {"this_property": ["HSE06 single point with band energies, 2 runs (18 atoms, bands at 1 k-point): 16 s (12 k-points) and 18 s (32 k-points) on 16 vCPUs.", "HSE06+SOC single point with band energies (18 atoms, 12 k-points, bands at 1 k-point): 3.0 min on 16 vCPUs (Intel Xeon).", "Together these used 56 vCPU-minutes."]}}